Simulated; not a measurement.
{"formula": "SrCu2Si", "space_group": "Cmcm", "property": "band gap", "method": {"name": "HSE06, without phonons or spin–orbit coupling", "program": "dft", "known_error": "In our tests HSE06 closed several narrow gaps, of up to 0.3 eV, and an optical one of 0.75 eV. A zero can also be false where the real crystal has a lower symmetry."}, "structure": {"cell": {"a": 4.209, "b": 17.297, "c": 4.183}, "sites": [["Sr", "4c", 0, 0.1061, 0.25], ["Cu", "4c", 0, 0.459, 0.25], ["Cu", "4c", 0, 0.7508, 0.25], ["Si", "4c", 0, 0.3192, 0.25]], "relaxed_in": "r²SCAN", "starting_structure": "a calculated one, made by putting other elements into a structure from the Materials Project or the Crystallography Open Database and relaxing it with the learned potential PET-OMat"}, "values": {"band_gap_eV": 0.0}, "ground_state": {"method": "r²SCAN", "program": "dft", "energy_above_hull_meV_per_atom": 81, "band_gap_eV": 0.0, "magnetic_order": "none"}, "notes_on_the_results": {"notes": ["The remaining notes are on the crystal's structure and ground state.", "Another structure of this formula, one from Alexandria in space group P6_3/mmc, lies 77 meV per atom below the crystal."]}, "run_times": {"this_property": ["HSE06 single point with band energies (8 atoms, 100 k-points, bands at 11 k-points): 12 s on 16 vCPUs (AMD EPYC)."]}}